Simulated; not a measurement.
{"formula": "Mn5Ru3", "space_group": "Cmmm", "property": "Bader charges", "method": {"name": "r²SCAN, with Bader's analysis of the density", "program": "our DFT code", "known_error": "In our tests on over 100 crystals, our DFT code's and VASP's mean charges of an element differed by 0.01 e in the median, and by about 0.3 e at most, in perchlorates, where our DFT code's match a calculation with all the electrons."}, "notes": ["Sites are numbered by element in the order of the structure's list, and are given only where an element's atoms differ by 0.05 e or more.", "A Bader charge is not an oxidation state: in a salt it's usually smaller, and in an alloy it also counts how the atoms share the space.", "Our own script averages the atoms' charges, and gives any maximum of the density on a bond between two like atoms of a non-metal or metalloid to those atoms.", "Electrons between the atoms, as in an electride, count as an atom's unless the density has a maximum there.", "The remaining notes are on the crystal's structure and ground state.", "r²SCAN can give a metal moments that are too large, or that the real one lacks, and can choose the wrong order.", "r²SCAN's large moments on Mn made several metals' volumes over 5% too large in our tests."], "structure": {"cell": {"a": 7.564, "b": 7.332, "c": 3.901}, "sites": [["Mn", "2a", 0, 0, 0], ["Mn", "4e", 0.25, 0.25, 0], ["Mn", "4h", 0.2694, 0, 0.5], ["Ru", "2b", 0.5, 0, 0], ["Ru", "4j", 0, 0.2285, 0.5]], "relaxed_in": "r²SCAN", "starting_structure": "a calculated one from the Alexandria database"}, "values": {"mean_charges_e": {"Mn": 0.47, "Ru": -0.78}, "charges_of_unlike_sites_e": {"Mn1": 0.43, "Mn2": 0.45, "Mn3": 0.5, "Ru1": -0.65, "Ru2": -0.85}, "mean_basin_volumes_Å3": {"Mn": 11.3, "Ru": 17.2}}, "ground_state": {"method": "r²SCAN", "program": "our DFT code", "energy_above_hull_meV_per_atom": 2, "magnetic_order": "ferrimagnetic"}, "run_times": {"this_property": ["Our DFT code, r²SCAN single point with Bader charges (8 atoms, 800 k-points, spin-polarised): 31 s on 16 vCPUs (AMD EPYC)."]}}